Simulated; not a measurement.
{"formula": "YMg6Zr", "space_group": "P-6m2", "property": "Bader charges", "method": {"name": "r²SCAN, with Bader's analysis of the density", "program": "our DFT code", "known_error": "In our tests on over 100 crystals, our DFT code's and VASP's mean charges of an element differed by 0.01 e in the median, and by about 0.3 e at most, in perchlorates, where our DFT code's match a calculation with all the electrons."}, "notes": ["Sites are numbered by element in the order of the structure's list, and are given only where an element's atoms differ by 0.05 e or more.", "A Bader charge is not an oxidation state: in a salt it's usually smaller, and in an alloy it also counts how the atoms share the space.", "Our own script averages the atoms' charges, and gives any maximum of the density on a bond between two like atoms of a non-metal or metalloid to those atoms.", "Electrons between the atoms, as in an electride, count as an atom's unless the density has a maximum there."], "caution": "The crystal's structure or ground state is in some doubt; see the notes after the results.", "structure": {"cell": {"a": 6.492, "c": 5.104}, "sites": [["Y", "1a", 0, 0, 0], ["Mg", "3j", 0.4978, 0.5022, 0], ["Mg", "3k", 0.829, 0.171, 0.5], ["Zr", "1d", "1/3", "2/3", 0.5]], "relaxed_in": "r²SCAN", "starting_structure": "a calculated one from the Alexandria database"}, "values": {"mean_charges_e": {"Y": 0.91, "Mg": 0.54, "Zr": -4.08}, "charges_of_unlike_sites_e": {"Mg1": 0.48, "Mg2": 0.6}, "mean_basin_volumes_Å3": {"Y": 22.9, "Mg": 15.9, "Zr": 67.2}, "electrons_outside_the_atoms_per_formula_unit": 0.06}, "ground_state": {"method": "r²SCAN", "program": "our DFT code", "energy_above_hull_meV_per_atom": 43, "magnetic_order": "none"}, "notes_on_the_results": {"notes": ["The density has maxima away from the nuclei, whose 0.06 electrons per formula unit belong to no atom.", "The remaining notes are on the crystal's structure and ground state.", "Another structure of this formula, one from the Materials Project in space group P4/mmm, lies 23 meV per atom below the crystal."]}, "run_times": {"this_property": ["Our DFT code, r²SCAN single point with Bader charges (8 atoms, 640 k-points): 82 s on 4 vCPUs (Intel Xeon)."]}}